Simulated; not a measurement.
{"formula": "K3NdP2S8", "space_group": "P2_1/c", "property": "band gap", "method": {"name": "HSE06, without phonons or spin–orbit coupling", "program": "our DFT code", "known_error": "In our tests on six semiconductors with 4f electrons in the core, HSE06's gap was narrower than the measured one, mostly an edge of absorption, by 0.35 eV on average and by up to 0.6."}, "notes": ["HSE06's band edges were sought on its k-mesh, at points where the ground state's bands lie at or near their edges, and where its own levels pointed to a narrower gap. So a place that symmetry doesn't fix is usually taken from those bands, and is only rough.", "Real 4f levels can lie within the gap, and absorb light below it.", "Coordinates of k are in the reciprocal axes of the conventional cell.", "The remaining notes are on the crystal's structure and ground state.", "Nd is calculated as trivalent, with its 4f electrons held in the core, so their moment and levels are left out. Its PAW file is pslibrary's, regenerated with an added f projector that was set by agreement with VASP."], "values": {"band_gap_eV": 3.47, "gap_type": "direct", "valence_top_at": "near k = (0.47, 0.04, −0.46)", "conduction_bottom_at": "near k = (0.47, 0.04, −0.46)", "least_direct_gap_eV": 3.47}, "structure": {"cell": {"a": 9.086, "b": 16.766, "c": 9.46, "beta": 89.63}, "sites": [["K", "4e", 0.1221, 0.2127, 0.1239], ["K", "4e", 0.2321, 0.0298, 0.5164], ["K", "4e", 0.3801, 0.7056, 0.8734], ["Nd", "4e", 0.2735, 0.5151, 0.4714], ["P", "4e", 0.0247, 0.5986, 0.724], ["P", "4e", 0.4927, 0.1024, 0.2486], ["S", "4e", 0.0423, 0.0225, 0.181], ["S", "4e", 0.0671, 0.6259, 0.9262], ["S", "4e", 0.1621, 0.66, 0.5908], ["S", "4e", 0.189, 0.1278, 0.8205], ["S", "4e", 0.2875, 0.6179, 0.2211], ["S", "4e", 0.3737, 0.1777, 0.3679], ["S", "4e", 0.4481, 0.5177, 0.7602], ["S", "4e", 0.461, 0.1241, 0.0358]], "relaxed_in": "r²SCAN+rVV10", "starting_structure": "a measured one from the Crystallography Open Database"}, "ground_state": {"method": "r²SCAN+rVV10", "program": "our DFT code", "energy_above_hull_meV_per_atom": 0, "band_gap_eV": 2.75, "magnetic_order_without_4f_moments": "none"}, "run_times": {"this_property": ["Our DFT code, HSE06 single point with band energies (56 atoms, 4 k-points, bands at 8 k-points): 19 min on 32 vCPUs (AMD EPYC)."]}}